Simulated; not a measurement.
{"formula": "PtS2", "space_group": "P-3m1", "property": "the electronic and static permittivities, Born charges and optical vibrations at Γ", "method": {"name": "the dielectric response, starting from the crystal as relaxed in HSE06+D3", "program": "our DFT code", "run_in": "HSE06+D3", "as_run": ["Our DFT code calculated the response to a field and the vibrations at Γ by perturbation theory in HSE06+D3, for the relaxed crystal."], "by_quantity": ["birefringence: HSE06+D3, of the electrons alone, at long wavelengths; in size", "refractive index: HSE06+D3, of the electrons alone, at long wavelengths"], "in_general": "Perturbation theory gives the electronic permittivity and, except in most magnets, the Born charges. Where it can't take the ground state's functional, another stands in. Harmonic vibrations give the ions' part. Against measurements, r²SCAN's electronic permittivity was typically 5% off (HSE06's 2%), at worst 31% high or 66% low, and the top frequency 3%. Across 120 crystals, r²SCAN's static permittivity was typically 4% off below 20, and 21% above. Our DFT code gives the electrons' response and force constants. A repeat uses VASP. Our own scripts take slopes where runs give only forces or Berry phases, impose symmetry and sum rules, find the modes, and apply Gonze and Lee's formulas."}, "notes": ["Our DFT code calculated the response to a field and the vibrations at Γ by perturbation theory in HSE06+D3, for the relaxed crystal."], "structure": {"cell": {"a": 3.531, "c": 4.738}, "sites": [["Pt", "1a", 0, 0, 0], ["S", "2d", "1/3", "2/3", 0.2531]], "relaxed_in": "HSE06+D3", "starting_structure": "a measured one from the Crystallography Open Database"}, "values": {"electronic_permittivity": 16.55, "static_permittivity": 18.1, "refractive_index": 4.068, "birefringence": 1.068, "lowest_optical_vibration_at_Γ_in_cm⁻¹": 333, "highest_vibration_at_Γ_without_the_longitudinal_shift_in_cm⁻¹": 360, "highest_vibration_at_Γ_with_the_longitudinal_shift_in_cm⁻¹": 360}, "notes_on_the_results": {"notes": ["Electronic permittivity ε∞, with the ions held: 19.30 in the plane of a and b and 11.05 along c, with a mean of 16.55. Well below the gap and above the vibrations, the mean gives a refractive index of 4.068, and the birefringence is 1.068, with the lower index for a field along c.", "Born charges in e, as means over directions: Pt +2.23 (principal values −0.39, +3.53 and +3.53), S −1.11 (principal values −1.77, −1.77 and +0.19).", "Static permittivity, with the ions free and the cell held: 21.5 in the plane of a and b and 11.1 along c, with a mean of 18.1. Of the 1.50 that the ions add to the mean, 1.49 comes from the vibration at 333 cm⁻¹ (kinetic energy 75% S and 25% Pt). The polar vibrations' mean frequency, weighted by what each adds and taken over inverse squares, is 334 cm⁻¹.", "Optical vibrations at Γ, without the longitudinal shift, in cm⁻¹: 333* (×2), 337 (×2), 352*, 360. Those marked * are infrared-active. The lowest one's kinetic energy is 75% S and 25% Pt, and the highest one's 100% S. With the field that a long polar wave brings, the polar vibrations reach 353 cm⁻¹ at most, so the highest frequency is still the 360 of one that isn't polar."]}, "run_times": {"this_calculation": ["Our DFT code, HSE06+D3 DFPT Γ-point phonons with their ground state (3 atoms, 525 k-points): 2.1 min on 16 vCPUs (Intel Xeon).", "Our DFT code, HSE06 single point (3 atoms, 144 k-points): 6 s on 16 vCPUs (AMD EPYC).", "Our DFT code, HSE06 DFPT permittivity and Born charges with their ground state (3 atoms, 144 k-points, 600-point k-mesh for the field's response in a reduced basis, 4×4×4 k-mesh for the exact exchange in that response): 2.2 min on 16 vCPUs (AMD EPYC).", "Together these used 70 vCPU-minutes."]}}